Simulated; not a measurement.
{"formula": "AgAuIn2O4", "space_group": "P-6m2", "property": "Seebeck coefficient against doping and temperature", "of": {"carriers": "holes"}, "method": {"name": "Boltzmann equation at a constant relaxation time, on r²SCAN's bands with spin–orbit coupling", "program": "The DFT code and BoltzTraP2 26.3.1", "known_error": "In our tests on six undoped semimetals at 300 K, it had the wrong sign in four, and missed the measured coefficients by 9 to 177 μV/K. In later tests with the DFT code on ScAs and WSi₂, whose bands overlap by over 1 eV, it had the right signs, and missed their small coefficients by up to 7 μV/K. Our only test on a doped crystal whose bands overlap by over 0.1 eV in r²SCAN was Cu₃SbSe₄, which is really a semiconductor, and there it missed measured coefficients by up to 340 μV/K. Our checks add no k-points between the lines that a note describes, so a value can occasionally be off by several times what they show, above all where many bands cross near an edge, as in a supercell."}, "notes": ["Each mass is that of one parabolic band with as many holes and the same conductivity or Seebeck coefficient. Those are of the holes alone, and count the undoped crystal's own among them.", "While one sign of carrier conducts, the coefficient depends on how the relaxation time changes with energy, and not on its length. The second set of values has scattering in proportion to the density of states, which in doped crystals missed measurements by more, nearly always falling short, and sometimes had the wrong sign. Among undoped semimetals it had the measured sign in CoSi, NbP, NbAs, TaAs and ScAs, but on r²SCAN's bands not in Fe₂VAl.", "Doping only moves the Fermi level in the static crystal's bands, which is crude at 10²¹ per cm³. Phonon drag and polarons are left out, and whether the crystal can be so doped or so heated isn't calculated.", "The remaining notes are on the crystal's structure and ground state.", "r²SCAN puts Cu's and Ag's filled d levels too high, so such a compound's gap is typically 0.8 to 1.5 eV too narrow, and can close."], "caution": "Some of these results are doubtful; see the notes after them.", "structure": {"cell": {"a": 3.301, "c": 12.506}, "sites": [["Ag", "1a", 0, 0, 0], ["Au", "1d", "1/3", "2/3", 0.5], ["In", "2i", "2/3", "1/3", 0.2519], ["O", "2g", 0, 0, 0.1667], ["O", "2h", "1/3", "2/3", 0.336]], "relaxed_in": "r²SCAN", "starting_structure": "a calculated one from the Open Quantum Materials Database"}, "values": {"net_doping_per_cm3": [1e+18, 1e+19, 1e+20, 1e+21], "seebeck_coefficient_microvolt_per_K": {"300 K": [64, 72, 119, 87], "600 K": [36, 41, 81, 122], "900 K": [23, 26, 53, 125]}, "seebeck_coefficient_with_scattering_by_density_of_states_microvolt_per_K": {"300 K": [-65, -67, -85, -7], "600 K": [-61, -62, -70, -40], "900 K": [-58, -59, -63, -43]}, "seebeck_coefficient_by_axis_microvolt_per_K": {"a": {"300 K": [106, 114, 151, 90], "600 K": [78, 83, 123, 130], "900 K": [59, 63, 93, 139]}, "c": {"300 K": [-72, -74, -85, -140], "600 K": [-91, -92, -103, -170], "900 K": [-91, -92, -102, -170]}}, "conductivity_over_relaxation_time_1e18_per_ohm_m_s": {"300 K": [6.4, 6.5, 8.4, 30], "600 K": [10, 10, 11, 28], "900 K": [15, 15, 15, 28]}, "conductivity_over_relaxation_time_by_axis_1e18_per_ohm_m_s": {"a": {"300 K": [7.3, 7.6, 11, 45], "600 K": [12, 12, 14, 41], "900 K": [17, 17, 18, 40]}, "c": {"300 K": [4.5, 4.4, 3.4, 1.0], "600 K": [7.7, 7.5, 6.3, 2.2], "900 K": [11, 10, 9.2, 3.8]}}, "undoped_seebeck_coefficient_microvolt_per_K": {"300 K": 63, "600 K": 36, "900 K": 23}, "undoped_seebeck_coefficient_with_scattering_by_density_of_states_microvolt_per_K": {"300 K": -64, "600 K": -61, "900 K": -58}, "undoped_seebeck_coefficient_by_axis_microvolt_per_K": {"a": {"300 K": 105, "600 K": 78, "900 K": 59}, "c": {"300 K": -72, "600 K": -91, "900 K": -91}}, "undoped_conductivity_over_relaxation_time_1e18_per_ohm_m_s": {"300 K": 6.4, "600 K": 10, "900 K": 15}, "undoped_conductivity_over_relaxation_time_by_axis_1e18_per_ohm_m_s": {"a": {"300 K": 7.3, "600 K": 12, "900 K": 17}, "c": {"300 K": 4.5, "600 K": 7.7, "900 K": 11}}, "undoped_carriers_of_each_sign_per_cm3": {"300 K": 6.1e+19, "600 K": 1.1e+20, "900 K": 1.7e+20}, "fermi_level_below_the_valence_band_top_eV": {"300 K": [-0.04, -0.03, -0.01, 0.07], "600 K": [-0.09, -0.09, -0.06, 0.05], "900 K": [-0.15, -0.14, -0.12, 0.02]}, "conductivity_mass_in_electron_masses": {"300 K": [0.76, 0.77, 0.78, 0.96], "600 K": [0.99, 0.99, 1.0, 1.1], "900 K": [1.1, 1.1, 1.1, 1.2]}, "seebeck_mass_in_electron_masses": {"300 K": [3.8, 3.8, 3.7, 3.4], "600 K": [3.2, 3.2, 3.2, 3.0], "900 K": [2.8, 2.8, 2.7, 2.5]}, "highest_power_factor_over_relaxation_time_1e10_W_per_m_K2_s": {"300 K": 26, "600 K": 41, "900 K": 44}, "doping_at_that_power_factor_per_cm3": {"300 K": 6e+20, "600 K": 1e+21, "900 K": 1e+21}, "seebeck_coefficient_at_that_power_factor_microvolt_per_K": {"300 K": 111, "600 K": 122, "900 K": 125}, "overlap_of_these_bands_eV": 0.1}, "ground_state": {"method": "r²SCAN", "program": "dft", "energy_above_hull_meV_per_atom": 19, "magnetic_order": "none"}, "notes_on_the_results": {"notes": ["The undoped crystal's own electrons and holes change the coefficient by 10 μV/K or more up to 10²⁰ per cm³ at 300 K, up to 10²¹ at 600 K and up to 10²¹ at 900 K, and the second set's often at heavier doping and lower temperature too. Those values hang on the overlap, and on giving electrons and holes the same relaxation time. r²SCAN can close a real gap. HSE06 gives these bands a gap of 0.59 eV.", "The bands have an overlap of 0.10 eV, against a gap or overlap of under 0.05 eV without spin–orbit coupling. A narrow gap or an overlap can change much with the method, and these results with it.", "The sums count the calculated bands' states within 1.2 eV of the band edges, with BoltzTraP2's limit on the Fermi function's argument (fd._FD_XMAX) set to 60. For the second set, our script finds the mean squared velocity at each energy in bins of 0.005 meV, on up to eight randomly shifted k-meshes.", "BoltzTraP2 interpolated the bands from 383 k-points that symmetry leaves distinct, and misses further points near the edges by about 1 meV. The crystal's lattice planes lie up to 12.5 Å apart, so each k-point near a band edge was put on a line of 12 across the zone, at right angles to those planes. As a check, the sums were repeated with lines of half as many, and with a Fourier series that is smoother from one line to the next, and on a coarser mesh of the interpolated bands, each time with other random shifts. That changes the given tables of Seebeck coefficients and conductivities by 1% or less, with a coefficient's size taken as at least 86 μV/K and at most 500.", "If the real crystal has a gap, even HSE06 may leave it too narrow or closed, since the structure was relaxed without one, which can move the bonds that set it.", "The undoped values hang on the overlap, and the coefficient above all on the assumption that electrons and holes have the same relaxation time. At 300, 600 and 900 K the two sets disagree even in its sign, so the bands alone don't settle it.", "The values without an axis are for grains of all orientations side by side. It can conduct under 5% as well along c as it does at best, so the coefficient there is of little use, and a few carriers of the other sign can set it.", "The highest power factor is sought among the dopings of 10¹⁷ to 10²¹ per cm³ that give the coefficient the carriers' own sign, and leave the Fermi level within 0.5 eV of the overlap. At 600 and 900 K it is still rising at one of those limits."]}, "run_times": {"this_property": ["r²SCAN+SOC single point with band energies, 3 runs (8 atoms, 588 k-points): from 26 s (bands at 32 k-points) to 43 s (bands at 175 k-points) on 16 vCPUs (Intel Xeon), summing to 1.7 min.", "r²SCAN+SOC single point with band energies (8 atoms, 588 k-points, bands at 103 k-points): 79 s on 4 vCPUs (Intel Xeon).", "BoltzTraP2, band interpolation and Boltzmann transport, 4 runs (8 atoms, 10 bands): from 11 s to 34 s (both of those: 383 irreducible k-points) on 4 vCPUs (AMD EPYC), summing to 72 s.", "Together these used 37 vCPU-minutes."]}}